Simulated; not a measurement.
{"formula": "PuIn", "space_group": "P4/mmm", "property": "Bader charges", "method": {"name": "r²SCAN, with Bader's analysis of the density", "program": "our DFT code", "known_error": "In our tests on over 100 crystals, our DFT code's and VASP's mean charges of an element differed by 0.01 e in the median, and by about 0.3 e at most, in perchlorates, where our DFT code's match a calculation with all the electrons."}, "notes": ["A Bader charge is not an oxidation state: in a salt it's usually smaller, and in an alloy it also counts how the atoms share the space.", "Our own script averages the atoms' charges, and gives any maximum of the density on a bond between two like atoms of a non-metal or metalloid to those atoms.", "Electrons between the atoms, as in an electride, count as an atom's unless the density has a maximum there.", "The values leave out spin–orbit coupling.", "The remaining notes are on the crystal's structure and ground state.", "A partly filled 5f shell has several states in r²SCAN, and a calculation can end in one that is up to 0.1 eV per atom above the lowest, with another gap and another ranking of the magnetic orders. In our tests, r²SCAN's volumes for metals with moments on plutonium ran from 6% too small to 10% too large.", "The ground state's moments on plutonium are the spins alone, without the orbital moments that spin–orbit coupling brings. The real moments on plutonium, and their order, may be quite different, and in many such metals they vanish.", "DFT can miss strong correlation in the 5f bands of plutonium, so the real states at the Fermi level may be quite different.", "r²SCAN can give a metal moments that are too large, or that the real one lacks, and can choose the wrong order."], "structure": {"cell": {"a": 3.256, "c": 4.898}, "sites": [["Pu", "1a", 0, 0, 0], ["In", "1d", 0.5, 0.5, 0.5]], "relaxed_in": "r²SCAN", "starting_structure": "a calculated one from the Materials Project"}, "values": {"mean_charges_e": {"Pu": 0.71, "In": -0.71}, "mean_basin_volumes_Å3": {"Pu": 24.5, "In": 27.4}}, "ground_state": {"method": "r²SCAN", "program": "our DFT code", "energy_above_hull_meV_per_atom": 5, "magnetic_order": "antiferromagnetic"}, "run_times": {"this_property": ["Our DFT code, r²SCAN single point with Bader charges (4 atoms, 2,000 k-points, spin-polarised): 45 s on 4 vCPUs (AMD EPYC)."]}}